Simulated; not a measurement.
{"material": "amorphous Y₀.₆Ca₀.₄O₁.₃ on GaN", "family": "amorphous insulators on GaN and silicon carbide", "design": {"channel": "GaN", "host": "Y", "guest": "Ca", "share": 0.4, "nitrogen": 0}, "what": "one cell of amorphous Y₀.₆Ca₀.₄O₁.₃", "formula": "Ca17Y26O56", "method": "Quenched from the melt with the learned potential PET-MAD, which also gave the vibrations, and relaxed with its cell in r²SCAN (our DFT code). The gap with vibrations is from one snapshot, so its difference from the gap at rest is noisy. A gap is at Γ. It passes over one filled level for every 20 anions, and up to as many empty ones that are spread over fewer than ten atoms. The optical permittivity is from r²SCAN in VASP.", "check_against_measurements": {"summary": "Barriers for holes were compared with 18 photoemission values from three groups, mostly of simple oxides on GaN. A change of insulator within one group's values was 0.63 eV off, against 1.03 eV for predicting no change, but among the metal oxides alone it was hardly better than predicting no change. Barriers for electrons failed the same check (1.6 eV off, no better than no change), and oxynitrides, the interface's own dipole and the other properties are unchecked.", "properties": {"barrier for holes": {"bar": "missed, with an error in a change of 0.63 eV, where 0.5 was allowed and predicting no change gives 1.03", "least_change_taken_as_resolved": "0.65 eV"}}, "failed": {"barrier for electrons": "an error in a change of 1.63 eV, against a bar of 0.50 and 1.60 for predicting no change"}}, "known_limit": "Against 12 measured cases on GaN and SiC, ten of this method's conduction edges were within about 0.8 eV, as often high as low. MgO's was about 3 eV too low, and that of an oxide of Al and Ti 1.5 eV too high. So a change in the barrier for electrons between insulators was no better than predicting none.", "caveats": ["By our own rule, a cell is partly crystallised if its cations' strongest Bragg peak is over half a perfect crystal's. Glassy ones have 0.15 to 0.4 of it, and some lie between.", "The hybrid's gaps of these glasses can miss those of real films by about 2 eV either way. Silica's is 9.9 eV against a measured 8.9 (Afanas'ev and Stesmans, 2000), and MgO's barriers on GaN are 2.3 eV for holes and 0.1 for electrons, against a measured 1.2 and 2.8 (Supardan and colleagues, 2019)."], "quench_ps": 14.1, "partly_crystallised": true, "density_g_cm3": 3.999, "optical_permittivity_zz": 3.448, "gap_ev": {"r2scan": 3.498, "hse06": 4.471, "dielectric_dependent_pbe0": 5.542, "dielectric_dependent_pbe0_with_vibrations": 5.371}, "cations": {"Ca": {"anions_around": 5.176, "median_bond_angstrom": 2.336}, "Y": {"anions_around": 5.846, "median_bond_angstrom": 2.269}}, "largest_force_left_ev_angstrom": 0.049, "structure_from_learned_potential": {"lattice_angstrom": [[11.767, 0.0, 0.0], [0.0, 11.767, 0.0], [0.0, 0.0, 11.767]], "sites_fractional": [["Ca", 0.5115, 0.3219, 0.9071], ["Ca", 0.5524, 0.3634, 0.3558], ["Ca", 0.8645, 0.7637, 0.857], ["Y", 0.6825, 0.5455, 0.8805], ["Y", 0.4774, 0.5151, 0.6481], ["O", 0.1704, 0.0981, 0.8863], ["O", 0.632, 0.5002, 0.2578], ["Ca", 0.7154, 0.3738, 0.1071], ["O", 0.063, 0.9315, 0.3877], ["O", 0.0046, 0.6386, 0.9423], ["O", 0.2801, 0.5211, 0.5926], ["O", 0.6484, 0.2132, 0.2485], ["O", 0.7028, 0.3324, 0.4848], ["Ca", 0.4168, 0.596, 0.9318], ["O", 0.5576, 0.6731, 0.8017], ["O", 0.907, 0.4928, 0.4525], ["O", 0.1187, 0.0595, 0.6318], ["O", 0.4682, 0.3758, 0.5319], ["Y", 0.2817, 0.7065, 0.5377], ["O", 0.4644, 0.6873, 0.5844], ["Y", 0.9544, 0.4869, 0.8305], ["O", 0.8589, 0.7254, 0.2765], ["Ca", 0.7858, 0.8829, 0.3627], ["O", 0.6728, 0.2228, 0.9829], ["Y", 0.2953, 0.3132, 0.4887], ["O", 0.4019, 0.6367, 0.3335], ["Y", 0.0153, 0.2217, 0.5883], ["Y", 0.0681, 0.2242, 0.0188], ["O", 0.1576, 0.0993, 0.1295], ["O", 0.4081, 0.0948, 0.1449], ["Y", 0.3197, 0.0392, 0.9869], ["O", 0.718, 0.8766, 0.8022], ["O", 0.8416, 0.0404, 0.2766], ["Y", 0.0199, 0.0369, 0.7989], ["O", 0.5813, 0.8877, 0.604], ["Y", 0.4918, 0.5793, 0.1687], ["Y", 0.1576, 0.5177, 0.0428], ["Y", 0.7746, 0.1874, 0.3817], ["O", 0.1528, 0.35, 0.1515], ["O", 0.6676, 0.1011, 0.505], ["Y", 0.0678, 0.5206, 0.5362], ["O", 0.8086, 0.6072, 0.7397], ["O", 0.6499, 0.1463, 0.7444], ["Y", 0.509, 0.7558, 0.4171], ["Ca", 0.2259, 0.0061, 0.4771], ["Ca", 0.011, 0.8654, 0.5696], ["Y", 0.7786, 0.4619, 0.5962], ["O", 0.5663, 0.4757, 0.0098], ["Y", 0.0302, 0.0884, 0.2862], ["O", 0.2032, 0.1628, 0.374], ["O", 0.0803, 0.5723, 0.7155], ["Ca", 0.8075, 0.1119, 0.0834], ["O", 0.0998, 0.388, 0.907], ["O", 0.9468, 0.2277, 0.1666], ["O", 0.1444, 0.4133, 0.4099], ["O", 0.7486, 0.6882, 0.9866], ["O", 0.9594, 0.2235, 0.4098], ["Y", 0.686, 0.7382, 0.6486], ["Y", 0.2241, 0.4473, 0.7638], ["Y", 0.6087, 0.8173, 0.9662], ["O", 0.1005, 0.6954, 0.4851], ["O", 0.9257, 0.3723, 0.6765], ["O", 0.1818, 0.2999, 0.6477], ["O", 0.2542, 0.7967, 0.6923], ["O", 0.3616, 0.8662, 0.4588], ["Ca", 0.2797, 0.1491, 0.7293], ["Y", 0.5803, 0.2447, 0.6061], ["Ca", 0.4419, 0.829, 0.7289], ["Y", 0.781, 0.5706, 0.3419], ["O", 0.4037, 0.1657, 0.8865], ["O", 0.5896, 0.9087, 0.3318], ["O", 0.8606, 0.4671, 0.2052], ["Y", 0.574, 0.0442, 0.2013], ["O", 0.3967, 0.1493, 0.5676], ["O", 0.3301, 0.523, 0.1026], ["O", 0.8927, 0.114, 0.681], ["O", 0.6817, 0.6146, 0.5059], ["O", 0.0858, 0.5881, 0.2022], ["Ca", 0.8946, 0.6253, 0.1033], ["Ca", 0.5012, 0.0058, 0.4857], ["Ca", 0.0484, 0.7458, 0.3105], ["Y", 0.0045, 0.3792, 0.2775], ["O", 0.6582, 0.9766, 0.0576], ["O", 0.8209, 0.855, 0.558], ["O", 0.4024, 0.4426, 0.8019], ["O", 0.4954, 0.7217, 0.0643], ["O", 0.0074, 0.8568, 0.7747], ["O", 0.8162, 0.4256, 0.9336], ["Ca", 0.5789, 0.0724, 0.8997], ["Ca", 0.2596, 0.509, 0.2851], ["O", 0.6368, 0.4091, 0.7202], ["Ca", 0.7948, 0.2477, 0.8307], ["Y", 0.738, 0.0031, 0.6558], ["Y", 0.1336, 0.7199, 0.8095], ["Y", 0.2812, 0.2175, 0.2174], ["O", 0.3683, 0.347, 0.3149], ["O", 0.9254, 0.1348, 0.9312], ["O", 0.2392, 0.5979, 0.8902], ["O", 0.4454, 0.9224, 0.9013]]}, "structure_after_r2scan": {"lattice_angstrom": [[11.914, 0.136, 0.169], [0.136, 11.61, -0.234], [0.169, -0.234, 11.682]], "sites_fractional": [["Ca", 0.5138, 0.3213, 0.9004], ["Ca", 0.5537, 0.3651, 0.3516], ["Ca", 0.8616, 0.7694, 0.8613], ["Y", 0.6816, 0.5455, 0.8775], ["Y", 0.4839, 0.5185, 0.6504], ["O", 0.1726, 0.0953, 0.885], ["O", 0.623, 0.5124, 0.2609], ["Ca", 0.7107, 0.3781, 0.1034], ["O", 0.0668, 0.9283, 0.3851], ["O", 0.9996, 0.6436, 0.946], ["O", 0.2838, 0.5133, 0.5909], ["O", 0.6537, 0.209, 0.2446], ["O", 0.7047, 0.3343, 0.4786], ["Ca", 0.412, 0.5989, 0.9333], ["O", 0.5573, 0.6743, 0.8016], ["O", 0.9073, 0.4961, 0.4453], ["O", 0.1235, 0.0551, 0.6294], ["O", 0.4758, 0.3781, 0.5289], ["Y", 0.2823, 0.6984, 0.5329], ["O", 0.4596, 0.685, 0.5842], ["Y", 0.9566, 0.4877, 0.8304], ["O", 0.8514, 0.7245, 0.2787], ["Ca", 0.779, 0.8879, 0.3642], ["O", 0.6739, 0.2233, 0.9812], ["Y", 0.3023, 0.3202, 0.4939], ["O", 0.3886, 0.6399, 0.3429], ["Y", 0.0253, 0.2181, 0.5819], ["Y", 0.07, 0.2224, 0.02], ["O", 0.1612, 0.0958, 0.1278], ["O", 0.4075, 0.0936, 0.1464], ["Y", 0.3206, 0.0409, 0.9868], ["O", 0.7169, 0.8829, 0.8024], ["O", 0.8496, 0.0331, 0.2703], ["Y", 0.0243, 0.039, 0.7953], ["O", 0.585, 0.8858, 0.6028], ["Y", 0.4824, 0.5831, 0.17], ["Y", 0.1551, 0.5175, 0.0448], ["Y", 0.7804, 0.1869, 0.3756], ["O", 0.1538, 0.3489, 0.1508], ["O", 0.6765, 0.096, 0.4993], ["Y", 0.0607, 0.5184, 0.5402], ["O", 0.811, 0.6079, 0.7406], ["O", 0.6475, 0.1513, 0.7437], ["Y", 0.5099, 0.7521, 0.4206], ["Ca", 0.226, 0.9997, 0.4688], ["Ca", 0.0122, 0.8647, 0.5691], ["Y", 0.7826, 0.4609, 0.5935], ["O", 0.5633, 0.4784, 0.0087], ["Y", 0.0329, 0.0833, 0.2818], ["O", 0.204, 0.1614, 0.3781], ["O", 0.0844, 0.5725, 0.7198], ["Ca", 0.806, 0.1124, 0.0848], ["O", 0.0983, 0.3881, 0.9074], ["O", 0.9489, 0.2258, 0.1701], ["O", 0.1428, 0.4093, 0.4121], ["O", 0.7431, 0.6906, 0.9856], ["O", 0.9602, 0.2201, 0.409], ["Y", 0.693, 0.7424, 0.6521], ["Y", 0.2273, 0.4484, 0.7637], ["Y", 0.6004, 0.816, 0.965], ["O", 0.1003, 0.6925, 0.4871], ["O", 0.9373, 0.3806, 0.6638], ["O", 0.1863, 0.296, 0.6498], ["O", 0.2534, 0.7898, 0.6963], ["O", 0.3673, 0.8675, 0.472], ["Ca", 0.2833, 0.1474, 0.7284], ["Y", 0.5847, 0.2473, 0.6023], ["Ca", 0.4369, 0.8292, 0.723], ["Y", 0.7752, 0.5716, 0.3433], ["O", 0.404, 0.1671, 0.889], ["O", 0.5866, 0.905, 0.3316], ["O", 0.8537, 0.465, 0.2027], ["Y", 0.5693, 0.0424, 0.204], ["O", 0.4063, 0.1577, 0.5705], ["O", 0.3248, 0.5266, 0.1044], ["O", 0.8968, 0.1159, 0.679], ["O", 0.6804, 0.6092, 0.5136], ["O", 0.077, 0.5794, 0.2082], ["Ca", 0.8826, 0.6249, 0.1016], ["Ca", 0.5048, 0.0056, 0.4908], ["Ca", 0.0376, 0.74, 0.3156], ["Y", 0.0009, 0.3845, 0.2785], ["O", 0.6558, 0.9768, 0.0565], ["O", 0.8248, 0.8524, 0.5559], ["O", 0.4041, 0.4422, 0.8001], ["O", 0.4875, 0.7262, 0.0683], ["O", 0.0035, 0.8573, 0.7748], ["O", 0.8156, 0.4276, 0.9308], ["Ca", 0.5816, 0.0698, 0.8986], ["Ca", 0.254, 0.5064, 0.2876], ["O", 0.6412, 0.4105, 0.7196], ["Ca", 0.7964, 0.2451, 0.8322], ["Y", 0.7426, 0.0059, 0.6538], ["Y", 0.1323, 0.7235, 0.8147], ["Y", 0.2778, 0.2175, 0.2211], ["O", 0.3709, 0.3478, 0.3144], ["O", 0.9272, 0.1369, 0.9319], ["O", 0.2363, 0.6016, 0.8958], ["O", 0.4461, 0.921, 0.8996]]}, "run_times": ["r²SCAN and HSE06 on the channel's crystal in our DFT code (4 atoms): 11 s on 16 vCPUs (Intel Xeon).", "melt, quench and vibrations of the glass with PET-MAD, 6 runs (99 atoms): 1,922 to 2,424 s each on 4 vCPUs (AMD EPYC).", "r²SCAN relaxation of the glass in our DFT code, 6 runs (99 atoms): 143 to 501 s each on 16 vCPUs (AMD EPYC).", "levels of the glass in our DFT code, once with HSE06 and twice with dielectric-dependent PBE0, 6 runs (99 atoms): 235 to 423 s each on 16 vCPUs (AMD EPYC, Intel Xeon).", "melt and quench of the insulator on the channel with PET-MAD, 10 runs (285 atoms): 767 to 13,696 s each on 16 vCPUs (AMD EPYC, Intel Xeon).", "r²SCAN relaxation of the stack in our DFT code, 10 runs (375 atoms): 377 to 1,070 s each on 16 vCPUs (AMD EPYC, Intel Xeon)."]}